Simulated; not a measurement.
{"formula": "Li3Tb2HoSe6", "space_group": "C2/m", "property": "effective masses", "method": {"name": "r²SCAN without spin–orbit coupling or phonons, as the bare bands' conductivity masses, averaged over each edge's carriers at 300 K", "program": "Our DFT code and BoltzTraP2 26.3.1", "known_error": "We have no test with 4f electrons in the core, and in our tests against HSE06 with spin–orbit coupling, r²SCAN's mean masses were 8% off for the electrons of 12 semiconductors and 13% off for the holes of nine, which were mostly too light."}, "notes": ["A carrier's mass is the harmonic mean over directions.", "The distance to the next band is the least at one k-point, among the states within 0.1 eV of the edge.", "Real 4f levels, which are left out, can lie within the gap, and then take the place of a band edge.", "Coordinates of k are in the reciprocal axes of the conventional cell.", "The remaining notes are on the crystal's structure and ground state.", "Tb and Ho are calculated as trivalent, with their 4f electrons held in the core, so those moments and levels are left out. Their PAW files are pslibrary's, regenerated with an added f projector that was set by agreement with VASP.", "The gap in r²SCAN is typically 20 to 30% too narrow, by our tests."], "values": {"electron_mass_mₑ": 0.44, "electron_masses_by_direction_mₑ": {"along a": 0.41, "along b": 0.41, "normal to the ab plane": 0.54}, "electron_density_of_states_mass_mₑ": 1.1, "effective_density_of_conduction_states_at_300_K_per_cm3": 3.1e+19, "conduction_bottom_at": "zone-boundary point k = (0.5, 0.5, −0.5)", "distance_to_the_next_conduction_band_eV": 0.56, "hole_mass_mₑ": 0.76, "hole_masses_by_direction_mₑ": {"normal to the ab plane": 0.35, "along a": 1.9, "along b": 1.9}, "hole_density_of_states_mass_mₑ": 2.1, "effective_density_of_valence_states_at_300_K_per_cm3": 7.7e+19, "valence_top_at": "near k = (0.09, 0, −0.03)", "distance_to_the_next_valence_band_eV": 0.02}, "structure": {"cell": {"a": 7.035, "b": 12.185, "c": 6.9, "beta": 109.86}, "sites": [["Li", "2a", 0, 0, 0], ["Li", "4g", 0, 0.334, 0], ["Tb", "4h", 0, 0.1667, 0.5], ["Ho", "2d", 0, 0.5, 0.5], ["Se", "4i", 0.2528, 0, 0.7513], ["Se", "8j", 0.2506, 0.1655, 0.2483]], "relaxed_in": "r²SCAN", "starting_structure": "a calculated one from the Alexandria database"}, "ground_state": {"method": "r²SCAN", "program": "our DFT code", "energy_above_hull_meV_per_atom": 0, "magnetic_order_without_4f_moments": "none"}, "run_times": {"this_property": ["Our DFT code, r²SCAN single point with band energies, 6 runs (12 atoms, 36 k-points): from 8 s (bands at 123 k-points) to 26 s (bands at 320 k-points) on 16 vCPUs, summing to 1.8 min.", "Our DFT code, r²SCAN single point with band energies (12 atoms, 36 k-points, bands at 1 k-point): 16 s on 4 vCPUs (Intel Xeon).", "BoltzTraP2, band interpolation and Boltzmann transport (12 atoms, 5 bands, 710 irreducible k-points): 20 s on 4 vCPUs (AMD EPYC).", "Together these used 30 vCPU-minutes."]}}